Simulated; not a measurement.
{"formula": "Rb2Pb(SeO4)2", "space_group": "R-3m", "property": "large polarons", "method": {"name": "r²SCAN, by Fröhlich's model and Feynman's solution of it, from the band masses, the Born charges and the vibrations at Γ", "program": "dft", "known_error": "In our tests on six simple semiconductors and halides, the electrons' coupling lay within 20% of the value that follows from measurements in five (listed by Devreese, arXiv:cond-mat/0004497) and was half of it in CuCl (whose measured phonon we took from memory), and holes, edges of d or f bands and compounds of Pb, Bi or Po weren't tested."}, "notes": ["The values leave out spin–orbit coupling.", "The remaining notes are on the crystal's structure and ground state.", "The gap in r²SCAN is typically 20 to 30% too narrow, by our tests.", "With spin–orbit coupling a gap in r²SCAN is usually too narrow, so it needn't be nearer the real one than the gap without."], "caution": "Some of these results are doubtful; see the notes after them.", "structure": {"cell": {"a": 5.783, "c": 21.987}, "sites": [["Rb", "6c", 0, 0, 0.1988], ["Pb", "3a", 0, 0, 0], ["Se", "6c", 0, 0, 0.3975], ["O", "6c", 0, 0, 0.3232], ["O", "18h", 0.1556, 0.8444, 0.5771]], "relaxed_in": "r²SCAN", "starting_structure": "a calculated one from the Materials Cloud three-dimensional crystals database, as copied in the data set Massive Atomic Diversity"}, "values": {"electron_frohlich_coupling": null, "electron_polaron_binding_meV": null, "electron_polaron_mass_m_e": null, "hole_frohlich_coupling": null, "hole_polaron_binding_meV": null, "hole_polaron_mass_m_e": null, "mean_longitudinal_polar_phonon_meV": null}, "ground_state": {"method": "r²SCAN", "program": "dft", "energy_above_hull_meV_per_atom": 0, "magnetic_order": "none"}, "notes_on_the_results": {"notes": ["A vibration at Γ is too near zero to tell whether the crystal would distort. It lies at 21i cm⁻¹, and its kinetic energy is 47% Pb and 41% O. The model can't be solved with that vibration. ε∞, which doesn't depend on the vibrations, is 3.07."]}, "run_times": {"this_property": ["r²SCAN DFPT Γ-point phonons, permittivity and Born charges with their ground state (13 atoms, 50 k-points, further k-points of its own for the field's response): 21 s on 16 vCPUs (AMD EPYC).", "r²SCAN single point with band energies, 2 runs (13 atoms, 50 k-points): 7 s (bands at 1 k-point) and 15 s (bands at 56 k-points) on 4 vCPUs (AMD EPYC).", "r²SCAN single point with band energies (13 atoms, 50 k-points, bands at 393 k-points): 11 s on 16 vCPUs (AMD EPYC).", "Together these used 10 vCPU-minutes."]}}